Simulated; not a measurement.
{"series": "Layers of Ti(Cp)* (Cp is cyclopentadienyl, C5H5), on the faces of conductors", "what_changes": "the face", "about": "These values are gathered from the members' own records, and the series may have further members that aren't given here. A pair of members is compared in the methods that have both. The methods disagree on it if two put it in opposite orders, each by more than any stated margin, and it's otherwise too close to tell if one is within that margin. Signs are counted likewise. A percentage is null where the mean size is within the margin. Agreement between methods doesn't show that they're right.", "quantities": [{"quantity": "the rise in the mean energy of a copy from a lone one to 1.5 a nm², with the layer's energy taken as linear between the calculated counts, in eV", "methods_and_checks": ["Plane-wave PAW DFT. rev-vdW-DF2 made the structures and vibrations, from starts that learned potentials proposed, and r²SCAN+rVV10, optB88-vdW and RPBE are single points on those structures. optB88-vdW is close kin to rev-vdW-DF2, so their agreement shows little. RPBE has no dispersion, so it binds large fragments too weakly, to the slab and to each other. A star marks what is adsorbed. Energies are electronic, with no zero-point energy unless they say so. PET-MAD ran with D3 dispersion. Each layer is the lowest that was found with every copy whole and touching the slab, and with no atom of the slab over about 1.8 Å from its site. It has to repeat with the cell, so an order that doesn't fit is missed. Copies may not come within bonding distance, of about 1.25 single bonds, except by metal, Si or B atoms, or as bare P. Nothing here tests a layer against breaking up, or against a compound of the film. Against the 7 densest layers seen in vacuum on Ru and Rh, the mean absolute error was 0.10 of a layer (17% of the mean size) in rev-vdW-DF2, 0.14 (23%) in r²SCAN+rVV10, 0.10 (17%) in optB88-vdW and 0.08 (14%) in RPBE. Ours end where one more molecule binds by under 30 kT, partly at assumed temperatures, and Cl's and Br's were 56% and 31% too dense in rev-vdW-DF2, though slow sticking may limit the measured ones. Against 2 measured falls of binding with coverage on Ru, the mean absolute error was 0.18 eV (41% of the mean size) in rev-vdW-DF2, 0.15 (34%) in r²SCAN+rVV10, 0.18 (40%) in optB88-vdW and 0.07 (16%) in RPBE. So rev-vdW-DF2 met our pass mark (20% in the layers, and 0.2 eV and 50% in the falls). No measured case was of a large ligand, or on Mo or a compound."], "members": [{"member": "Al₃Ti(110)", "note": "Its own record lists doubts.", "rev-vdW-DF2": -0.03, "r²SCAN+rVV10": 0.05, "optB88-vdW": -0.03, "RPBE": 0.12}, {"member": "C49-TiSi₂(021)", "note": "Its own record lists doubts.", "rev-vdW-DF2": 0.03, "r²SCAN+rVV10": 0.04, "optB88-vdW": 0.02, "RPBE": 0.05}, {"member": "C54-TiSi₂(111)", "note": "Its own record lists doubts.", "rev-vdW-DF2": -0.01, "r²SCAN+rVV10": 0.0, "optB88-vdW": -0.03, "RPBE": 0.05}, {"member": "C54-TiSi₂(131)", "note": "Its own record lists doubts.", "rev-vdW-DF2": -0.06, "r²SCAN+rVV10": 0.0, "optB88-vdW": -0.05, "RPBE": 0.08}, {"member": "TiN(100)", "note": "Its own record lists doubts.", "rev-vdW-DF2": -0.64, "r²SCAN+rVV10": -0.49, "optB88-vdW": -0.62, "RPBE": -0.25}, {"member": "TiSi(210)", "note": "Its own record lists doubts.", "rev-vdW-DF2": -0.06, "r²SCAN+rVV10": 0.01, "optB88-vdW": -0.05, "RPBE": 0.13}, {"member": "Ti₅Si₃(0001)", "note": "Its own record lists doubts.", "rev-vdW-DF2": 0.0, "r²SCAN+rVV10": 0.02, "optB88-vdW": 0.02, "RPBE": 0.16}, {"member": "γ-TiAl(110)", "note": "Its own record lists doubts.", "rev-vdW-DF2": -0.03, "r²SCAN+rVV10": -0.04, "optB88-vdW": -0.03, "RPBE": 0.11}], "agreement": {"margin": 0.03, "all methods but RPBE": {"on_each_member's_sign": {"agree": 1, "disagree": 0, "too_close_to_tell": 7}, "on_each_pair's_order": {"agree": 10, "disagree": 0, "too_close_to_tell": 18}}, "all methods": {"on_each_member's_sign": {"agree": 1, "disagree": 3, "too_close_to_tell": 4}, "on_each_pair's_order": {"agree": 7, "disagree": 5, "too_close_to_tell": 16}}, "r²SCAN+rVV10 against rev-vdW-DF2": {"on_each_member's_sign": {"agree": 1, "disagree": 0, "too_close_to_tell": 7}, "on_each_pair's_order": {"agree": 10, "disagree": 0, "too_close_to_tell": 18}, "mean_difference": 0.0488, "mean_absolute_difference_as_percent_of_the_mean_size": 47.7, "mean_absolute_difference_in_changes_between_members_as_percent_of_their_mean_size": 32.9}, "optB88-vdW against rev-vdW-DF2": {"on_each_member's_sign": {"agree": 3, "disagree": 0, "too_close_to_tell": 5}, "on_each_pair's_order": {"agree": 14, "disagree": 0, "too_close_to_tell": 14}, "mean_difference": 0.00375, "mean_absolute_difference_as_percent_of_the_mean_size": 10.5, "mean_absolute_difference_in_changes_between_members_as_percent_of_their_mean_size": 9.1}, "RPBE against rev-vdW-DF2": {"on_each_member's_sign": {"agree": 1, "disagree": 2, "too_close_to_tell": 5}, "on_each_pair's_order": {"agree": 8, "disagree": 4, "too_close_to_tell": 16}, "mean_difference": 0.156, "mean_absolute_difference_as_percent_of_the_mean_size": 145.3, "mean_absolute_difference_in_changes_between_members_as_percent_of_their_mean_size": 64.4}}}]}